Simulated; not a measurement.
{"material": "amorphous Mg₂Nd₂O₅ on GaAs", "family": "amorphous insulators on silicon, germanium and other cubic channels", "design": {"channel": "GaAs", "host": "Mg", "guest": "Nd", "share": 0.5, "nitrogen": 0}, "what": "one periodic stack of amorphous Mg₂Nd₂O₅ and GaAs(001), with two interfaces", "formula": "Ga48Mg30Nd30As40O87", "method": "A stack is periodic, with two abrupt interfaces on GaAs(001), and has no native oxide, interlayer, hydrogen or fixed charge. Both of the channel's faces end in Ga. The insulator has just enough extra anions to take the electrons of the faces' cut bonds. The insulator was melted and quenched between the faces by the learned potential PET-MAD, with every mass set to 25 u, under restraints that keep the channel whole, its back bonds free of anions, the anions apart and the film unpolarised. Then r²SCAN relaxed it for up to about eight steps at one k-point, with the channel's inner planes held, and lined up the two sides by the potentials at their atoms. The insulator's edges are medians over 6 cells of the glass alone, which PET-MAD quenched and r²SCAN relaxed. They are from PBE0 with 1/ε∞ of exact exchange, in one snapshot of PET-MAD's zero-point and 300 K vibrations. The channel's edges are HSE06's at r²SCAN's lattice, with the valence edge raised as spin–orbit coupling raises r²SCAN's. The code is our DFT code, but for the channel's lattice and spin–orbit shift and the glass's ε∞, which are VASP's.", "check_against_measurements": {"summary": "This method failed its check, against internal photoemission from one group on 12 channels and photoemission from seven groups on silicon. Between channels, a change in the insulator's conduction edge over the channel's valence edge was 0.68 eV off (root mean square), where 0.5 was allowed and predicting no change gives 0.70. A change of insulator was 0.69 eV off for electrons, against 0.64, and 0.87 for holes, against 0.92. Without silica, both were about twice as far off as predicting no change. Against internal photoemission, the conduction edges of insulators other than silica lay 0.5 eV too low on silicon, on average, and 0.5 eV too high on germanium. Barriers for holes were 0.7 eV too high on average, and Al₂O₃'s and HfO₂'s on silicon 0.9 to 2.3 eV too high. Nine of the alloy channels weren't compared, SiGe among them. The channel's gap, which the barrier for electrons subtracts, is unchecked, as are the density, the permittivity and the bonds.", "properties": {}}, "known_limit": "Where our DFT code holds a lanthanide's 4f shell in the core, it uses pslibrary's PAW files with an added f projector. That projector was set by agreement with VASP, so a repeat in VASP isn't wholly independent.", "caveats": ["The potential feels no long-range field, and it sets where the ions near the interface end up, and so the interface's dipole. Melting eight pairs again in r²SCAN moved their mean barriers by up to 0.7 eV, and the standard errors leave that out.", "A stack has a gap if r²SCAN gives it over 0.3 eV at its one k-point. The others are averaged in, and the mean is unsound if they are the majority.", "The learned potential treated Nd as La. DFT has Nd with its 4f shell in the core, so the edges leave out any 4f levels.", "By our own rule, a cell is partly crystallised if its cations' strongest Bragg peak is over half a perfect crystal's. Glassy ones have 0.15 to 0.4 of it, and some lie between.", "The hybrid's gaps of these glasses can miss those of real films by about 2 eV either way. Silica's is 9.9 eV against a measured 8.9 (Afanas'ev and Stesmans, 2000)."], "this_stack": {"electron_barrier_ev": 1.234, "hole_barrier_ev": 2.769, "r2scan_gap_at_one_k_point_ev": 1.728}, "mean_of_all_stacks": {"electron_barrier_ev": 1.772, "hole_barrier_ev": 2.231, "percent_with_a_gap": 90.0}, "partly_crystallised": false, "strongest_bragg_peak_of_the_cations": 0.264, "mean_atom_of_the_channel_faces": {"bonds_to_insulator_anions": 2.0, "bonds_to_insulator_cations": 0.188, "bonds_along_the_face": 0.0, "share_with_under_four_bonds": 0.0}, "largest_force_left_ev_angstrom": 0.613, "quench_ps": 13.8, "structure_from_learned_potential": {"lattice_angstrom": [[11.336, 0.0, 0.0], [0.0, 11.336, 0.0], [0.0, 0.0, 32.99]], "sites_fractional": [["Ga", 0.0047, 0.0266, 0.4254], ["Ga", 0.232, 0.2378, 0.4319], ["Ga", 0.0157, 0.5233, 0.4382], ["Ga", 0.2322, 0.7341, 0.4302], ["Ga", 0.5081, 0.0326, 0.4356], ["Ga", 0.7234, 0.2418, 0.4341], ["Ga", 0.5066, 0.5229, 0.4252], ["Ga", 0.7326, 0.7377, 0.4269], ["As", 0.1226, 0.3835, 0.3914], ["As", 0.3755, 0.1331, 0.3887], ["As", 0.1223, 0.8776, 0.3888], ["As", 0.3651, 0.6272, 0.3848], ["As", 0.6225, 0.3773, 0.3877], ["As", 0.8648, 0.1378, 0.3869], ["As", 0.6186, 0.8853, 0.3904], ["As", 0.8761, 0.6204, 0.3891], ["Ga", 0.9999, 0.255, 0.345], ["Ga", 0.2516, 0.0009, 0.3452], ["Ga", 0.9997, 0.7494, 0.3448], ["Ga", 0.2466, 0.4967, 0.3434], ["Ga", 0.5001, 0.2522, 0.3438], ["Ga", 0.7484, 0.0012, 0.3447], ["Ga", 0.5008, 0.7547, 0.3448], ["Ga", 0.752, 0.4984, 0.3441], ["As", 0.125, 0.125, 0.3007], ["As", 0.375, 0.375, 0.3007], ["As", 0.125, 0.625, 0.3007], ["As", 0.375, 0.875, 0.3007], ["As", 0.625, 0.125, 0.3007], ["As", 0.875, 0.375, 0.3007], ["As", 0.625, 0.625, 0.3007], ["As", 0.875, 0.875, 0.3007], ["Ga", 0.0, 0.0, 0.2577], ["Ga", 0.25, 0.25, 0.2577], ["Ga", 0.0, 0.5, 0.2577], ["Ga", 0.25, 0.75, 0.2577], ["Ga", 0.5, 0.0, 0.2577], ["Ga", 0.75, 0.25, 0.2577], ["Ga", 0.5, 0.5, 0.2577], ["Ga", 0.75, 0.75, 0.2577], ["As", 0.125, 0.375, 0.2148], ["As", 0.375, 0.125, 0.2148], ["As", 0.125, 0.875, 0.2148], ["As", 0.375, 0.625, 0.2148], ["As", 0.625, 0.375, 0.2148], ["As", 0.875, 0.125, 0.2148], ["As", 0.625, 0.875, 0.2148], ["As", 0.875, 0.625, 0.2148], ["Ga", 0.0, 0.25, 0.1718], ["Ga", 0.25, 0.0, 0.1718], ["Ga", 0.0, 0.75, 0.1718], ["Ga", 0.25, 0.5, 0.1718], ["Ga", 0.5, 0.25, 0.1718], ["Ga", 0.75, 0.0, 0.1718], ["Ga", 0.5, 0.75, 0.1718], ["Ga", 0.75, 0.5, 0.1718], ["As", 0.125, 0.125, 0.1289], ["As", 0.375, 0.375, 0.1289], ["As", 0.125, 0.625, 0.1289], ["As", 0.375, 0.875, 0.1289], ["As", 0.625, 0.125, 0.1289], ["As", 0.875, 0.375, 0.1289], ["As", 0.625, 0.625, 0.1289], ["As", 0.875, 0.875, 0.1289], ["Ga", 0.993, 0.005, 0.0864], ["Ga", 0.25, 0.2554, 0.0856], ["Ga", 0.0015, 0.5021, 0.0821], ["Ga", 0.2557, 0.7462, 0.0876], ["Ga", 0.5068, 0.992, 0.0874], ["Ga", 0.7549, 0.249, 0.0838], ["Ga", 0.501, 0.4986, 0.0861], ["Ga", 0.7574, 0.7492, 0.0842], ["As", 0.1371, 0.3813, 0.036], ["As", 0.3889, 0.1281, 0.0486], ["As", 0.1228, 0.8725, 0.0504], ["As", 0.3881, 0.6326, 0.0424], ["As", 0.6299, 0.3807, 0.0417], ["As", 0.8848, 0.1288, 0.0363], ["As", 0.6335, 0.8747, 0.0403], ["As", 0.888, 0.6388, 0.036], ["Ga", 0.0438, 0.2266, 0.9929], ["Ga", 0.2441, 0.01, 0.0158], ["Ga", 0.0462, 0.7602, 0.9937], ["Ga", 0.263, 0.527, 0.9953], ["Ga", 0.5216, 0.2334, 0.0029], ["Ga", 0.7423, 0.0108, 0.9956], ["Ga", 0.5353, 0.7293, 0.9963], ["Ga", 0.7427, 0.5203, 0.9989], ["O", 0.5553, 0.9233, 0.8838], ["O", 0.9616, 0.2563, 0.6358], ["Mg", 0.2295, 0.9089, 0.5807], ["Mg", 0.2148, 0.04, 0.8584], ["Mg", 0.354, 0.164, 0.6065], ["O", 0.7893, 0.7393, 0.4797], ["O", 0.9043, 0.0135, 0.7925], ["Mg", 0.5815, 0.2862, 0.7717], ["O", 0.4225, 0.8107, 0.8207], ["Mg", 0.6422, 0.431, 0.7039], ["O", 0.0747, 0.1089, 0.7085], ["O", 0.3269, 0.7658, 0.5694], ["O", 0.8627, 0.6963, 0.5701], ["Mg", 0.0789, 0.0993, 0.5008], ["O", 0.7113, 0.2886, 0.7273], ["Nd", 0.9948, 0.5017, 0.925], ["O", 0.092, 0.7158, 0.5506], ["O", 0.8237, 0.4432, 0.9594], ["Mg", 0.219, 0.6262, 0.589], ["O", 0.7672, 0.294, 0.4845], ["Mg", 0.5354, 0.3009, 0.8572], ["O", 0.793, 0.0463, 0.7053], ["Mg", 0.0923, 0.7774, 0.8896], ["O", 0.2647, 0.2724, 0.4877], ["Mg", 0.7617, 0.9778, 0.7606], ["Nd", 0.2432, 0.7778, 0.7807], ["O", 0.1355, 0.4759, 0.8748], ["O", 0.6282, 0.1632, 0.8791], ["O", 0.626, 0.8615, 0.7658], ["O", 0.5172, 0.1753, 0.63], ["O", 0.3799, 0.5916, 0.788], ["O", 0.9503, 0.2691, 0.7813], ["Nd", 0.6993, 0.5459, 0.6022], ["O", 0.1523, 0.1086, 0.9823], ["O", 0.1609, 0.6489, 0.9749], ["O", 0.0751, 0.9936, 0.8888], ["O", 0.1927, 0.0335, 0.5402], ["Mg", 0.1274, 0.3641, 0.5123], ["O", 0.6525, 0.1074, 0.7786], ["Mg", 0.7068, 0.01, 0.8884], ["Nd", 0.9479, 0.8165, 0.5115], ["Nd", 0.7449, 0.2712, 0.9278], ["O", 0.9922, 0.4596, 0.4897], ["Mg", 0.8911, 0.3427, 0.519], ["O", 0.2103, 0.4991, 0.5419], ["Nd", 0.4704, 0.0206, 0.9394], ["Mg", 0.3495, 0.2644, 0.7327], ["Nd", 0.7434, 0.0846, 0.5197], ["O", 0.8729, 0.7852, 0.6525], ["Nd", 0.3815, 0.55, 0.7134], ["O", 0.8599, 0.1221, 0.8918], ["O", 0.7237, 0.4005, 0.6495], ["Nd", 0.9962, 0.6357, 0.7162], ["Nd", 0.4285, 0.7553, 0.6331], ["Mg", 0.9822, 0.5676, 0.5648], ["O", 0.2677, 0.7573, 0.896], ["O", 0.0998, 0.7577, 0.8291], ["O", 0.3055, 0.0778, 0.9063], ["O", 0.2006, 0.2274, 0.6101], ["O", 0.6073, 0.9332, 0.651], ["Mg", 0.5258, 0.0148, 0.6073], ["O", 0.0146, 0.4307, 0.7023], ["O", 0.9472, 0.0011, 0.4782], ["Nd", 0.6801, 0.7797, 0.701], ["O", 0.2131, 0.3034, 0.7732], ["O", 0.0385, 0.2773, 0.939], ["Mg", 0.0235, 0.1706, 0.8902], ["O", 0.4957, 0.4708, 0.4781], ["O", 0.6374, 0.1321, 0.9792], ["Mg", 0.1553, 0.4157, 0.7352], ["O", 0.8744, 0.9588, 0.5591], ["Nd", 0.599, 0.1245, 0.6935], ["Nd", 0.1394, 0.3991, 0.6415], ["Mg", 0.3357, 0.1146, 0.5139], ["O", 0.5989, 0.9555, 0.5574], ["Mg", 0.2985, 0.7557, 0.9535], ["Mg", 0.002, 0.7578, 0.6109], ["Nd", 0.902, 0.7771, 0.8126], ["O", 0.9473, 0.5874, 0.78], ["O", 0.6237, 0.4122, 0.9001], ["O", 0.6071, 0.6419, 0.4444], ["Mg", 0.9189, 0.9515, 0.9127], ["O", 0.4304, 0.2067, 0.5538], ["O", 0.8637, 0.4406, 0.5672], ["Nd", 0.3997, 0.4025, 0.5314], ["Nd", 0.9617, 0.9349, 0.6925], ["Mg", 0.1692, 0.9861, 0.9386], ["Nd", 0.566, 0.6755, 0.7978], ["Nd", 0.7352, 0.8419, 0.5955], ["Nd", 0.0156, 0.4342, 0.8179], ["O", 0.2673, 0.3752, 0.694], ["Mg", 0.295, 0.2756, 0.8233], ["O", 0.4729, 0.7833, 0.9487], ["O", 0.4303, 0.9977, 0.4832], ["O", 0.0404, 0.8552, 0.9487], ["O", 0.0654, 0.5903, 0.6186], ["O", 0.8612, 0.8043, 0.7397], ["Nd", 0.4834, 0.0096, 0.8038], ["O", 0.6369, 0.1148, 0.455], ["Nd", 0.7257, 0.7321, 0.9037], ["O", 0.4392, 0.2383, 0.9558], ["O", 0.9384, 0.6768, 0.8991], ["O", 0.6026, 0.598, 0.725], ["O", 0.7365, 0.6422, 0.8411], ["Nd", 0.8993, 0.2579, 0.7072], ["O", 0.6183, 0.6902, 0.6392], ["O", 0.3248, 0.5824, 0.6358], ["Mg", 0.1934, 0.6481, 0.5084], ["O", 0.4014, 0.0987, 0.7206], ["O", 0.8128, 0.8808, 0.8694], ["Nd", 0.273, 0.2908, 0.9218], ["O", 0.6272, 0.6094, 0.9707], ["O", 0.3456, 0.4951, 0.9479], ["O", 0.5802, 0.4239, 0.5628], ["O", 0.7428, 0.2042, 0.5737], ["Nd", 0.0891, 0.1049, 0.7783], ["O", 0.259, 0.9992, 0.8034], ["O", 0.1526, 0.2069, 0.852], ["O", 0.2974, 0.9209, 0.9726], ["O", 0.8791, 0.3918, 0.8685], ["Nd", 0.4665, 0.8148, 0.5164], ["O", 0.0204, 0.2338, 0.5319], ["Nd", 0.7954, 0.1913, 0.8211], ["Mg", 0.5824, 0.2605, 0.5835], ["O", 0.4483, 0.2181, 0.8064], ["O", 0.1262, 0.1215, 0.4456], ["Mg", 0.5158, 0.5241, 0.9269], ["O", 0.5036, 0.6319, 0.8788], ["O", 0.4904, 0.3652, 0.727], ["O", 0.3109, 0.7408, 0.4789], ["O", 0.7658, 0.9441, 0.9455], ["Nd", 0.3127, 0.569, 0.8576], ["Mg", 0.8257, 0.3162, 0.6085], ["Mg", 0.7257, 0.4715, 0.8544], ["O", 0.1258, 0.8614, 0.7286], ["O", 0.6603, 0.3575, 0.8175], ["O", 0.0985, 0.9101, 0.6231], ["O", 0.3721, 0.3676, 0.8674], ["Mg", 0.4398, 0.7945, 0.8816], ["O", 0.182, 0.5888, 0.738], ["O", 0.6032, 0.682, 0.5465], ["Nd", 0.0407, 0.1132, 0.594], ["Nd", 0.2697, 0.9728, 0.689], ["Nd", 0.6825, 0.5539, 0.5022], ["O", 0.1054, 0.6516, 0.4564], ["O", 0.3542, 0.9841, 0.6172], ["O", 0.3728, 0.797, 0.6994]]}, "structure_after_r2scan": {"lattice_angstrom": [[11.336, 0.0, 0.0], [0.0, 11.336, 0.0], [0.0, 0.0, 32.99]], "sites_fractional": [["Ga", 0.0138, 0.0175, 0.4258], ["Ga", 0.2318, 0.2351, 0.433], ["Ga", 0.0188, 0.5141, 0.4345], ["Ga", 0.2381, 0.7319, 0.4305], ["Ga", 0.5138, 0.0309, 0.4386], ["Ga", 0.7233, 0.2455, 0.4351], ["Ga", 0.5023, 0.5096, 0.4206], ["Ga", 0.735, 0.7239, 0.4268], ["As", 0.126, 0.3761, 0.3893], ["As", 0.3775, 0.1288, 0.3906], ["As", 0.1282, 0.8741, 0.3878], ["As", 0.3664, 0.6275, 0.3835], ["As", 0.6229, 0.3687, 0.3844], ["As", 0.8686, 0.1344, 0.3895], ["As", 0.6221, 0.8818, 0.3927], ["As", 0.8801, 0.6172, 0.387], ["Ga", 0.9985, 0.2514, 0.3453], ["Ga", 0.253, 0.0009, 0.3454], ["Ga", 0.0012, 0.7493, 0.3446], ["Ga", 0.2461, 0.4964, 0.3432], ["Ga", 0.4967, 0.2467, 0.3433], ["Ga", 0.749, 0.0016, 0.3464], ["Ga", 0.5028, 0.7554, 0.3454], ["Ga", 0.7514, 0.4974, 0.3439], ["As", 0.125, 0.125, 0.3007], ["As", 0.375, 0.375, 0.3007], ["As", 0.125, 0.625, 0.3007], ["As", 0.375, 0.875, 0.3007], ["As", 0.625, 0.125, 0.3007], ["As", 0.875, 0.375, 0.3007], ["As", 0.625, 0.625, 0.3007], ["As", 0.875, 0.875, 0.3007], ["Ga", 0.0, 0.0, 0.2577], ["Ga", 0.25, 0.25, 0.2577], ["Ga", 0.0, 0.5, 0.2577], ["Ga", 0.25, 0.75, 0.2577], ["Ga", 0.5, 0.0, 0.2577], ["Ga", 0.75, 0.25, 0.2577], ["Ga", 0.5, 0.5, 0.2577], ["Ga", 0.75, 0.75, 0.2577], ["As", 0.125, 0.375, 0.2148], ["As", 0.375, 0.125, 0.2148], ["As", 0.125, 0.875, 0.2148], ["As", 0.375, 0.625, 0.2148], ["As", 0.625, 0.375, 0.2148], ["As", 0.875, 0.125, 0.2148], ["As", 0.625, 0.875, 0.2148], ["As", 0.875, 0.625, 0.2148], ["Ga", 0.0, 0.25, 0.1718], ["Ga", 0.25, 0.0, 0.1718], ["Ga", 0.0, 0.75, 0.1718], ["Ga", 0.25, 0.5, 0.1718], ["Ga", 0.5, 0.25, 0.1718], ["Ga", 0.75, 0.0, 0.1718], ["Ga", 0.5, 0.75, 0.1718], ["Ga", 0.75, 0.5, 0.1718], ["As", 0.125, 0.125, 0.1289], ["As", 0.375, 0.375, 0.1289], ["As", 0.125, 0.625, 0.1289], ["As", 0.375, 0.875, 0.1289], ["As", 0.625, 0.125, 0.1289], ["As", 0.875, 0.375, 0.1289], ["As", 0.625, 0.625, 0.1289], ["As", 0.875, 0.875, 0.1289], ["Ga", 0.9954, 0.0027, 0.0852], ["Ga", 0.2491, 0.2548, 0.0859], ["Ga", 0.0014, 0.5006, 0.0821], ["Ga", 0.2551, 0.7466, 0.0871], ["Ga", 0.509, 0.9894, 0.087], ["Ga", 0.7558, 0.2484, 0.0832], ["Ga", 0.5013, 0.4968, 0.0863], ["Ga", 0.7563, 0.7492, 0.0833], ["As", 0.1363, 0.3781, 0.0369], ["As", 0.3855, 0.1241, 0.0498], ["As", 0.1253, 0.8712, 0.0477], ["As", 0.3849, 0.6268, 0.0431], ["As", 0.6262, 0.3767, 0.0416], ["As", 0.8844, 0.1282, 0.0356], ["As", 0.6304, 0.8723, 0.0386], ["As", 0.8863, 0.6344, 0.0358], ["Ga", 0.0428, 0.2283, 0.9922], ["Ga", 0.2487, 0.009, 0.0125], ["Ga", 0.0457, 0.746, 0.9934], ["Ga", 0.2598, 0.5206, 0.9953], ["Ga", 0.5159, 0.2255, 0.0042], ["Ga", 0.7429, 0.0096, 0.9946], ["Ga", 0.5258, 0.7239, 0.996], ["Ga", 0.7386, 0.516, 0.9983], ["O", 0.5676, 0.9025, 0.893], ["O", 0.942, 0.2845, 0.6356], ["Mg", 0.2084, 0.9272, 0.5874], ["Mg", 0.1846, 0.0377, 0.8562], ["Mg", 0.335, 0.184, 0.61], ["O", 0.7886, 0.7115, 0.4795], ["O", 0.8837, 0.0384, 0.7941], ["Mg", 0.5641, 0.3055, 0.7709], ["O", 0.4109, 0.8413, 0.8214], ["Mg", 0.6105, 0.4481, 0.698], ["O", 0.0736, 0.1124, 0.71], ["O", 0.3041, 0.7829, 0.5774], ["O", 0.8381, 0.7175, 0.5789], ["Mg", 0.0728, 0.0958, 0.5027], ["O", 0.6937, 0.3139, 0.7213], ["Nd", 0.9634, 0.4928, 0.9209], ["O", 0.0633, 0.711, 0.5442], ["O", 0.8108, 0.4236, 0.9607], ["Mg", 0.2053, 0.6357, 0.589], ["O", 0.7522, 0.3284, 0.4818], ["Mg", 0.5099, 0.2987, 0.8564], ["O", 0.7901, 0.0776, 0.7054], ["Mg", 0.0895, 0.718, 0.8851], ["O", 0.2624, 0.2705, 0.4886], ["Mg", 0.7465, 0.9975, 0.76], ["Nd", 0.2241, 0.7881, 0.783], ["O", 0.1099, 0.5235, 0.8706], ["O", 0.587, 0.1526, 0.8825], ["O", 0.6016, 0.8859, 0.7619], ["O", 0.4921, 0.192, 0.6374], ["O", 0.3637, 0.6143, 0.79], ["O", 0.9285, 0.2954, 0.7783], ["Nd", 0.6696, 0.5775, 0.595], ["O", 0.1576, 0.1151, 0.9806], ["O", 0.1559, 0.6347, 0.9745], ["O", 0.0515, 0.0088, 0.8938], ["O", 0.188, 0.0482, 0.5453], ["Mg", 0.1264, 0.3626, 0.5144], ["O", 0.6349, 0.1307, 0.7752], ["Mg", 0.7136, 0.017, 0.8894], ["Nd", 0.911, 0.8221, 0.5162], ["Nd", 0.7009, 0.2749, 0.928], ["O", 0.0014, 0.4492, 0.4856], ["Mg", 0.8865, 0.3513, 0.5158], ["O", 0.2138, 0.5034, 0.5424], ["Nd", 0.4653, 0.0369, 0.9319], ["Mg", 0.3323, 0.2773, 0.7367], ["Nd", 0.6803, 0.0932, 0.5298], ["O", 0.8542, 0.7972, 0.6595], ["Nd", 0.3554, 0.5615, 0.7182], ["O", 0.827, 0.1632, 0.8869], ["O", 0.6717, 0.4154, 0.639], ["Nd", 0.9839, 0.6587, 0.72], ["Nd", 0.4023, 0.7688, 0.6407], ["Mg", 0.9551, 0.5866, 0.5671], ["O", 0.262, 0.7396, 0.8914], ["O", 0.0742, 0.7705, 0.8281], ["O", 0.2938, 0.0828, 0.9], ["O", 0.1846, 0.2562, 0.6104], ["O", 0.5966, 0.9554, 0.6593], ["Mg", 0.4984, 0.0286, 0.6171], ["O", 0.9947, 0.4523, 0.7015], ["O", 0.9689, 0.9762, 0.4775], ["Nd", 0.6639, 0.7914, 0.7023], ["O", 0.1899, 0.314, 0.775], ["O", 0.0456, 0.2867, 0.9384], ["Mg", 0.9987, 0.1727, 0.8918], ["O", 0.4841, 0.4569, 0.4729], ["O", 0.6295, 0.1241, 0.9777], ["Mg", 0.1299, 0.4241, 0.7367], ["O", 0.825, 0.9735, 0.5542], ["Nd", 0.5897, 0.1399, 0.6974], ["Nd", 0.1223, 0.4221, 0.6448], ["Mg", 0.3329, 0.1174, 0.5174], ["O", 0.5634, 0.9566, 0.5683], ["Mg", 0.2751, 0.7593, 0.9504], ["Mg", 0.9767, 0.7683, 0.6171], ["Nd", 0.8799, 0.7969, 0.8118], ["O", 0.9125, 0.609, 0.7795], ["O", 0.5966, 0.4212, 0.9001], ["O", 0.6157, 0.6173, 0.4365], ["Mg", 0.9301, 0.8989, 0.915], ["O", 0.4203, 0.2132, 0.5578], ["O", 0.8394, 0.46, 0.5615], ["Nd", 0.3925, 0.4004, 0.5288], ["Nd", 0.9467, 0.9512, 0.6952], ["Mg", 0.1653, 0.9906, 0.937], ["Nd", 0.5457, 0.706, 0.7975], ["Nd", 0.7225, 0.8738, 0.6051], ["Nd", 0.993, 0.4644, 0.815], ["O", 0.2469, 0.389, 0.6969], ["Mg", 0.2681, 0.2714, 0.8246], ["O", 0.4518, 0.7449, 0.9477], ["O", 0.4442, 0.0026, 0.4887], ["O", 0.0715, 0.8399, 0.9487], ["O", 0.0499, 0.6058, 0.6181], ["O", 0.8357, 0.8343, 0.742], ["Nd", 0.4546, 0.029, 0.7919], ["O", 0.6396, 0.1205, 0.4576], ["Nd", 0.7023, 0.7449, 0.9025], ["O", 0.4381, 0.2367, 0.9558], ["O", 0.9193, 0.6894, 0.9083], ["O", 0.572, 0.6173, 0.7214], ["O", 0.7156, 0.6638, 0.8383], ["Nd", 0.8818, 0.2764, 0.7068], ["O", 0.5972, 0.722, 0.6346], ["O", 0.3011, 0.5974, 0.6415], ["Mg", 0.1728, 0.6421, 0.5054], ["O", 0.3918, 0.1062, 0.7259], ["O", 0.8098, 0.8862, 0.8694], ["Nd", 0.2649, 0.2867, 0.9255], ["O", 0.6309, 0.6131, 0.9703], ["O", 0.3365, 0.4794, 0.9479], ["O", 0.5644, 0.4348, 0.5599], ["O", 0.7168, 0.2165, 0.5795], ["Nd", 0.0636, 0.1305, 0.7803], ["O", 0.2283, 0.0078, 0.798], ["O", 0.1197, 0.204, 0.8486], ["O", 0.3067, 0.9291, 0.9675], ["O", 0.8599, 0.4237, 0.8647], ["Nd", 0.4442, 0.8158, 0.5251], ["O", 0.01, 0.2368, 0.5327], ["Nd", 0.7811, 0.2156, 0.8193], ["Mg", 0.5723, 0.2983, 0.5986], ["O", 0.4236, 0.2315, 0.8031], ["O", 0.1251, 0.1217, 0.4471], ["Mg", 0.4995, 0.5458, 0.9287], ["O", 0.4975, 0.6355, 0.8735], ["O", 0.4685, 0.3836, 0.7282], ["O", 0.302, 0.7428, 0.4818], ["O", 0.7832, 0.9446, 0.9461], ["Nd", 0.3121, 0.5591, 0.856], ["Mg", 0.8059, 0.342, 0.606], ["Mg", 0.6948, 0.49, 0.8536], ["O", 0.0977, 0.8481, 0.727], ["O", 0.6374, 0.3648, 0.819], ["O", 0.0579, 0.9319, 0.6218], ["O", 0.3445, 0.3604, 0.8681], ["Mg", 0.4284, 0.7953, 0.881], ["O", 0.1587, 0.5937, 0.7466], ["O", 0.579, 0.6754, 0.5389], ["Nd", 0.0314, 0.1427, 0.5957], ["Nd", 0.2504, 0.9875, 0.6971], ["Nd", 0.6657, 0.5315, 0.4972], ["O", 0.1168, 0.6355, 0.4495], ["O", 0.3257, 0.9978, 0.6281], ["O", 0.347, 0.8076, 0.7066]]}, "definitions": "The barrier for holes is the channel's valence edge less the insulator's, and that for electrons is the insulator's conduction edge less the channel's. By our own rule, the glass's valence edge passes over one filled level for every 20 anions, which in oxides usually puts it 0.2 to 0.7 eV under the highest, and with nitrogen can put it further. Its conduction edge passes over up to as many empty levels that are spread over fewer than ten atoms.", "run_times": ["r²SCAN and HSE06 on the channel's crystal in our DFT code (8 atoms): 46 s on 16 vCPUs (Intel Xeon).", "melt, quench and vibrations of the glass with PET-MAD, 6 runs (108 atoms): 1,228 to 2,062 s each on 4 vCPUs (AMD EPYC, Intel Xeon).", "r²SCAN relaxation of the glass in our DFT code, 6 runs (108 atoms): 171 to 742 s each on 16 vCPUs (AMD EPYC, Intel Xeon).", "levels of the glass in our DFT code, once with HSE06 and twice with dielectric-dependent PBE0, 6 runs (108 atoms): 230 to 869 s each on 16 vCPUs (AMD EPYC, Intel Xeon).", "melt and quench of the insulator on the channel with PET-MAD, 10 runs (235 atoms): 1,196 to 2,361 s each on 16 vCPUs (AMD EPYC).", "r²SCAN relaxation of the stack in our DFT code, 10 runs (235 atoms): 392 to 679 s each on 16 vCPUs (AMD EPYC, Intel Xeon)."]}